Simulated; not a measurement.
{"formula": "CuScSnSe3", "space_group": "Pnma", "property": "orbital make-up of the electronic states", "method": {"name": "r²SCAN, with Löwdin's projections of the states", "program": "our DFT code", "known_error": "In our tests on 61 crystals, our DFT code and VASP agreed within 0.05 eV on a centre and 1 point on a share nine times in ten, but another choice of orbitals often changes a share by 10 to 60% of itself, and typically moves a centre by 0.1 eV, or by 0.3 for an early metal's d and 0.7 for a metal's p."}, "notes": ["Our DFT code projects the states on free atoms' orbitals, made orthogonal by Löwdin's method, and our own script averages over energy, so counts and shares are approximate.", "A shell's centre is the mean energy of the middle 80% of its filled states, over all its element's atoms, and its marks are the means around their 10% and 90% points. Its count includes its share of the bonds, so a formally empty shell has one too.", "Energies are from the valence-band top, and states are counted down to −12 eV, or −17 for Sc 3d, Sn 5s, Sn 5p and Se 4p. A shell may have gaps between its marks, so its centre is a mean and needn't be a level. Weight in a distant band can pull a mark far out, and the centre too.", "The shares of the highest filled and the lowest empty state are means over any states that are degenerate with them. Those within 0.3 eV can differ, since a flatter band nearby can outweigh that state.", "The rest of the states lies in shells that aren't named, such as most elements' outer s, or in no orbital, as between the atoms. Most metals' empty p shells aren't projected on, so their neighbours' counts and shares take in part of that weight.", "The d shell of Sc is wide enough to take in part of the neighbours' states, so its weight in the filled states can be too high.", "These states are calculated without spin–orbit coupling, which would split Se 4p and Sn 5p.", "The remaining notes are on the crystal's structure and ground state.", "r²SCAN puts Cu's and Ag's filled d levels too high, so such a compound's gap is typically 0.6 to 1.1 eV too narrow, and can close."], "structure": {"cell": {"a": 9.972, "b": 3.947, "c": 14.482}, "sites": [["Cu", "4c", 0.1456, 0.25, 0.1276], ["Sc", "4c", 0.3393, 0.25, 0.4598], ["Sn", "4c", 0.4508, 0.25, 0.8405], ["Se", "4c", 0.225, 0.25, 0.2874], ["Se", "4c", 0.3272, 0.25, 0.0171], ["Se", "4c", 0.4941, 0.25, 0.6128]], "relaxed_in": "r²SCAN", "starting_structure": "a calculated one from the Open Quantum Materials Database"}, "values": {"filled_shells": {"Cu 3d": {"electrons_per_atom": 9.7, "centre_eV": -1.99, "lower_mark_eV": -3.5, "upper_mark_eV": -0.8}, "Sc 3d": {"electrons_per_atom": 1.7, "centre_eV": null, "lower_mark_eV": null, "upper_mark_eV": -0.8}, "Sn 5s": {"electrons_per_atom": 1.9, "centre_eV": -5.69, "lower_mark_eV": -8.6, "upper_mark_eV": -1.1}, "Sn 5p": {"electrons_per_atom": 1.7, "centre_eV": null, "lower_mark_eV": null, "upper_mark_eV": -0.9}, "Se 4p": {"electrons_per_atom": 4.7, "centre_eV": -3.0, "lower_mark_eV": -5.3, "upper_mark_eV": -0.8}}, "shares_within_0.3_eV_of_the_valence_band_top_percent": {"Se 4p": 57, "Cu 3d": 27, "Sn 5s": 5, "Sc 3d": 5, "Sn 5p": 5, "the rest": 2}, "shares_within_0.3_eV_of_the_conduction_band_bottom_percent": {"Sc 3d": 70, "Sn 5p": 11, "Se 4p": 7, "Cu 3d": 4, "the rest": 8}, "shares_of_the_highest_filled_state_percent": {"Se 4p": 61, "Cu 3d": 34, "Sc 3d": 2, "Sn 5p": 2, "the rest": 1}, "shares_of_the_lowest_empty_state_percent": {"Sc 3d": 62, "Sn 5p": 21, "Se 4p": 5, "Cu 3d": 3, "the rest": 9}}, "ground_state": {"method": "r²SCAN", "program": "our DFT code", "energy_above_hull_meV_per_atom": 24, "magnetic_order": "none"}, "notes_on_the_results": {"notes": ["Part of Sc 3d lies far down, among the s bands, which pull its lower mark down to −8.7 eV, and can pull its centre too, which comes out at −2.72 eV, so neither is given as a value.", "Part of Sn 5p lies far down, among the s bands, which pull its lower mark down to −11.9 eV, and can pull its centre too, which comes out at −3.75 eV, so neither is given as a value."]}, "run_times": {"this_property": ["Our DFT code, r²SCAN single point with density of states (24 atoms, 63 k-points, 336-point k-mesh for the density of states): 82 s on 16 vCPUs (AMD EPYC)."]}}